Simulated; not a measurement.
{"material": "amorphous Ge₂₅S₇₅", "nominal_atomic_percent": {"Ge": 25.0, "S": 75.0}, "how_its_cells_were_made": "A learned potential (a NEP) cooled 6 melts of about 100 atoms (starting temperature 1200 K) at 0.7 K/ps, under 0.3 GPa, and another, PET-MAD, annealed them. VASP, in r²SCAN+rVV10 without spin, then relaxed each glass's atoms and volume at 0 K. The melts were cooled under a load, which was chosen to bring six trial glasses near their measured densities. So fast a quench leaves more disorder than a real glass has, and the composition may really crystallise or unmix.", "cell": "Number 1 of 6. One cell's values scatter about the glass's.", "atoms_in_the_cell": {"Ge": 25, "S": 75}, "structure": {"method": "A learned potential's quench, last relaxed in r²SCAN+rVV10 by our DFT code.", "cubic_cell_side_angstrom": 14.072, "positions_angstrom": {"Ge": [[8.43, 10.66, 1.68], [5.79, 4.76, 9.73], [7.25, 7.9, 10.22], [0.33, 8.9, 3.68], [9.28, 13.35, 10.51], [12.23, 2.81, 6.3], [4.01, 3.85, 1.64], [1.48, 10.98, 12.75], [13.8, 5.1, 13.18], [0.04, 11.94, 1.59], [0.15, 5.58, 10.34], [10.61, 5.29, 6.15], [7.65, 2.24, 11.23], [5.43, 6.41, 1.71], [8.65, 7.29, 1.03], [2.52, 3.11, 9.67], [2.17, 6.35, 5.03], [7.35, 10.88, 12.42], [7.22, 8.15, 3.98], [1.01, 8.17, 6.9], [6.12, 1.98, 13.77], [7.47, 6.39, 7.23], [8.43, 13.31, 7.14], [3.87, 10.31, 11.27], [1.05, 1.11, 7.64]], "S": [[9.88, 11.63, 6.71], [3.14, 1.77, 7.99], [2.24, 11.76, 10.81], [7.53, 13.03, 9.16], [3.76, 11.96, 5.67], [2.59, 3.38, 3.35], [11.16, 12.46, 9.63], [11.4, 5.53, 1.16], [13.72, 9.74, 12.48], [3.16, 7.82, 6.39], [12.63, 4.4, 11.41], [1.22, 12.81, 13.99], [12.86, 6.72, 0.33], [8.46, 9.06, 11.69], [0.57, 8.64, 9.06], [6.59, 10.88, 0.45], [0.28, 9.89, 5.68], [11.25, 7.46, 6.42], [3.42, 4.48, 4.87], [2.79, 12.17, 7.58], [9.43, 12.69, 1.81], [1.24, 1.76, 10.92], [1.36, 10.28, 2.23], [7.36, 3.65, 12.95], [12.16, 11.12, 0.89], [13.62, 13.33, 3.28], [5.1, 7.84, 3.38], [0.24, 3.41, 0.51], [11.54, 4.21, 7.9], [4.15, 3.84, 10.95], [3.94, 2.18, 0.17], [9.76, 5.69, 14.02], [1.0, 12.97, 7.09], [7.34, 8.34, 6.18], [0.19, 6.26, 6.08], [12.34, 8.05, 3.27], [12.1, 12.09, 3.97], [6.13, 0.75, 11.88], [11.03, 8.6, 4.72], [8.79, 6.91, 8.95], [5.92, 9.19, 8.94], [6.05, 4.36, 2.37], [10.23, 12.93, 3.68], [11.41, 0.75, 6.54], [7.21, 1.08, 1.46], [5.61, 11.67, 11.32], [9.41, 1.25, 6.92], [10.06, 2.19, 0.19], [1.7, 7.23, 3.06], [4.07, 8.74, 9.67], [3.56, 5.82, 0.67], [6.64, 7.38, 0.14], [6.16, 6.32, 11.29], [8.54, 6.57, 3.14], [3.14, 9.55, 13.23], [8.77, 2.41, 1.74], [13.12, 7.34, 9.49], [7.85, 10.28, 3.76], [11.5, 4.01, 4.54], [6.77, 13.48, 5.68], [11.78, 1.19, 1.0], [9.72, 1.43, 10.89], [1.43, 6.07, 12.1], [5.4, 5.66, 7.73], [0.28, 2.34, 5.91], [5.69, 11.66, 6.0], [8.87, 12.51, 12.54], [8.42, 4.81, 6.01], [1.33, 4.7, 8.68], [9.83, 9.16, 0.82], [7.37, 3.27, 9.29], [12.34, 11.2, 12.92], [13.27, 1.75, 13.84], [10.24, 10.93, 8.62], [13.85, 1.51, 9.48]]}}, "density": {"method": "The volume that VASP's r²SCAN+rVV10 gave after the learned potential's quench.", "known_error": "It was about 4% under the measured density in 32 chalcogenide glasses and films.", "g_per_cm3": 2.52}, "thermal_conductivity": {"method": "Calculated by the harmonic theory of Allen and Feldman, in r²SCAN+rVV10 without spin, by our plane-wave PAW DFT code. That relaxed the cell's atoms again at its volume, to 0.003 eV/Å, and found its force constants by perturbation theory, at 300 eV and Γ. They were interpolated to 4×4×4 wavevectors, with the long-ranged forces of the Born charges. A mode's diffusivity sums its couplings to the others by the heat flux, and we gave that sum's delta function a Gaussian's standard deviation of 0.62 meV, which is four spacings of the lower half of the modes. The modes have Bose–Einstein statistics, and the structure is frozen at every temperature. Anharmonicity, the long free paths of sound waves, any electrons' heat and a film's interfaces are left out.", "known_error": "It usually reads low, and it failed its check on changes. For about 35 chalcogenide glasses and films at room temperature, it gave a median of about 0.75 of the measured value, and 0.6 to 1.15 for eight in ten. Most bulk selenides read about 0.7, as did Ge₂Sb₂Te₅, the best-measured film, while one laboratory's films and two Te-rich glasses mostly read high. It followed the changes among bulk Ge–Ga–Se glasses, but among like tellurides it did worse than assuming none. Other temperatures are unchecked, and many such glasses soften or crystallise below 600 K.", "at_300_k_w_per_m_k": 0.185, "along_x_y_and_z_at_300_k_w_per_m_k": [0.201, 0.162, 0.193], "by_temperature_w_per_m_k": {"100 K": 0.146, "150 K": 0.165, "200 K": 0.175, "250 K": 0.182, "300 K": 0.185, "400 K": 0.189, "500 K": 0.191, "600 K": 0.193}}, "dielectric_response": {"method": "Perturbation theory in r²SCAN+rVV10 by our DFT code, on one shifted k-point, with the ions' part from the harmonic modes at Γ. One soft mode can dominate that part in a cell.", "known_error": "These weren't checked against measurements, and defect levels in a quenched cell's gap can inflate them. In 99 chalcogenide cells the electronic constant was a median 6% above that of a method in VASP, and the static one 9%.", "electronic_dielectric_constant": 4.44, "static_dielectric_constant": 5.73, "mean_born_charges_e": {"Ge": 2.49, "S": -0.83}}, "run_times": ["r²SCAN+rVV10 relaxation, perturbation theory with a field and Allen–Feldman sums in our DFT code (100 atoms): 555 s on 16 vCPUs (AMD EPYC)."]}